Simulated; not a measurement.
{"formula": "HfZr4C5", "space_group": "I4/mmm", "property": "electron–phonon coupling and superconductivity", "method": {"name": "Harmonic phonons and their coupling to the electrons by linear response in r²SCAN, without spin–orbit coupling, and then the isotropic Eliashberg equations, with an assumed μ* of 0.13, the conventional value (arXiv:cond-mat/9604124), which we take at the phonons' root mean square energy", "program": "dft", "known_error": "In our tests on 39 superconductors it gave 0.3 to 5.5 times the measured transition temperature, and typically 1.3 times, on 20 its λ was typically 1.5 times the value inferred from experiment, and a few metals that hardly superconduct, or don't, got transitions of up to 12 K."}, "notes": ["The mesh of phonons stands for a supercell 17 Å wide. The electrons' smearing of 0.4 eV, with which the phonons were calculated, can hide a weak charge-density wave. For the sums over the Fermi surface, the phonons and their coupling were interpolated onto a much denser mesh.", "A transition temperature of zero means that none was found down to 0.1 K."], "caution": "Some of these results are doubtful; see the notes after them.", "values": {"electron_phonon_coupling_lambda": 0.2, "lambda_by_the_element_that_moves": {"Hf": 0.02, "Zr": 0.05, "C": 0.12}, "three_lowest_branches_share_of_lambda_percent": 10, "most_strongly_coupled_share_of_the_zone_that_gives_half_of_lambda_percent": 14, "superconducting_temperature_K": 0.0, "superconducting_temperature_at_other_mu_star_K": {"0.10": 0, "0.16": 0}, "superconducting_temperature_anisotropic_K": 0.0, "sommerfeld_coefficient_with_phonon_enhancement_mJ_per_K2_per_mol_of_formula_units": 3.6, "states_of_both_spins_at_fermi_level_per_eV_per_atom": 0.13, "plasma_energy_eV": 3.2, "root_mean_square_fermi_speed_1e6_m_per_s": 0.62, "coupling_weighted_logarithmic_mean_phonon_energy_meV": 40, "coupling_weighted_root_mean_square_phonon_energy_meV": 50, "lambda_times_mean_square_phonon_energy_meV2": 480, "phonon_energy_below_which_half_of_lambda_lies_meV": 54, "highest_phonon_energy_meV": 84}, "structure": {"cell": {"a": 3.321, "c": 23.494}, "sites": [["Hf", "2a", 0, 0, 0], ["Zr", "4e", 0, 0, 0.1998], ["Zr", "4e", 0, 0, 0.4006], ["C", "2b", 0, 0, 0.5], ["C", "4e", 0, 0, 0.099], ["C", "4e", 0, 0, 0.3002]], "relaxed_in": "r²SCAN", "starting_structure": "a calculated one from the Alexandria database"}, "ground_state": {"method": "r²SCAN", "program": "dft", "energy_above_hull_meV_per_atom": 3, "magnetic_order": "none"}, "notes_on_the_results": {"notes": ["With an eighth of the points on the mesh for the Fermi surface, λ comes out 5% higher. That is usually mostly the coarser mesh's own error, and no error bar. The full mesh's density of states is within 3% of the converged one. The phonons' own mesh wasn't refined. The phonons were calculated directly at none of the wavevectors that would double the primitive cell, so an instability there could be missed."]}, "run_times": {"this_property": ["r²SCAN single point, 2 runs (10 atoms): 4 s (81 k-points) and 21 s (675 k-points) on 4 vCPUs.", "r²SCAN relaxation (10 atoms, 288 k-points, 3 steps): 14 s on 4 vCPUs (Intel Xeon 6975P-C).", "r²SCAN DFPT electron–phonon coupling with its ground state, Boltzmann resistivity and Eliashberg equations (10 atoms, 200 k-points, 25-point q-mesh, 5,400-point fine k- and q-mesh): 27 min on 60 vCPUs (Intel Xeon).", "Together these used 27 vCPU-hours."]}}